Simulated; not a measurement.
{"formula": "MnPt2Cu5", "space_group": "Pbam", "property": "orbital make-up of the electronic states", "method": {"name": "r²SCAN, with Löwdin's projections of the states", "program": "our DFT code", "known_error": "In our tests on 61 crystals, our DFT code and VASP agreed within 0.05 eV on a centre and 1 point on a share nine times in ten, but another choice of orbitals often changes a share by 10 to 60% of itself, and typically moves a centre by 0.1 eV, or by 0.3 for an early metal's d and 0.7 for a metal's p."}, "notes": ["Our DFT code projects the states on free atoms' orbitals, made orthogonal by Löwdin's method, and our own script averages over energy, so counts and shares are approximate.", "A shell's centre is the mean energy of the middle 80% of its filled states, over all its element's atoms, and its marks are the means around their 10% and 90% points. Its count includes its share of the bonds, so a formally empty shell has one too.", "Energies are from the Fermi level, and states are counted down to −12 eV. A shell may have gaps between its marks, so its centre is a mean and needn't be a level. Weight in a distant band can pull a mark far out, and the centre too.", "Densities of states are of both spins, and are converged to about 5%, except beside narrow peaks and in dips. Those at the Fermi level are averaged over about 0.1 eV, so beside a steep edge they take in its tail.", "These states are calculated without spin–orbit coupling, which would split Pt 5d.", "The remaining notes are on the crystal's structure and ground state.", "r²SCAN can give a metal moments that are too large, or that the real one lacks, and can choose the wrong order."], "caution": "Some of these results are doubtful; see the notes after them.", "values": {"filled_shells": {"Mn 3d": {"electrons_per_atom": 5.5, "centre_eV": -3.13, "lower_mark_eV": -5.2, "upper_mark_eV": -1.2}, "Pt 5d": {"electrons_per_atom": 9.2, "centre_eV": -3.39, "lower_mark_eV": -5.5, "upper_mark_eV": -1.1}, "Cu 3d": {"electrons_per_atom": 9.8, "centre_eV": -2.71, "lower_mark_eV": -4.5, "upper_mark_eV": -1.4}}, "states_at_the_fermi_level_per_eV_per_atom": 0.27, "mean_states_per_eV_per_atom_in_ranges_from_the_fermi_level": {"−1.5 to 0 eV": 0.97, "−0.3 to 0 eV": 0.3, "0 to 0.3 eV": 0.25, "0 to 1.5 eV": 0.3}, "shares_at_the_fermi_level_percent": {"Cu 3d": 22, "Pt 5d": 17, "Mn 3d": 10, "the rest": 50}, "states_at_the_fermi_level_per_eV_per_atom_of_its_element": {"Mn 3d": 0.21, "Pt 5d": 0.19, "Cu 3d": 0.097}}, "structure": {"cell": {"a": 5.267, "b": 10.522, "c": 3.713}, "sites": [["Mn", "2a", 0, 0, 0], ["Pt", "4h", 0.252, 0.1247, 0.5], ["Cu", "2c", 0, 0.5, 0], ["Cu", "4g", 0.0038, 0.2514, 0], ["Cu", "4h", 0.2469, 0.372, 0.5]], "relaxed_in": "r²SCAN", "starting_structure": "a calculated one from the Alexandria database"}, "ground_state": {"method": "r²SCAN", "program": "our DFT code", "energy_above_hull_meV_per_atom": 22, "magnetic_order": "antiferromagnetic"}, "notes_on_the_results": {"notes": ["Within 1.5 eV of the Fermi level the density of states, per eV and atom and averaged over about 0.1 eV, is highest (2.29) at the lower end of that range. Within 1.5 eV of the Fermi level it is lowest (0.23) at +0.40 eV.", "The rest of the states lies in shells that aren't named, such as most elements' outer s, or in no orbital, as between the atoms. At the Fermi level it is so large that the named shells are a poor description. Most metals' empty p shells aren't projected on, so their neighbours' counts and shares take in part of that weight."]}, "run_times": {"this_property": ["Our DFT code, r²SCAN single point with density of states (16 atoms, 280 k-points, 1,638-point k-mesh for the density of states, spin-polarised): 3.4 min on 16 vCPUs (AMD EPYC)."]}}